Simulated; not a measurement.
{"film": "amorphous Ga–Zn oxide (Ga:Zn = 5:1)", "defect": "one added H", "method": "Plane-wave PAW DFT in VASP 6.6.1, with the potentials In_d, Ga_d_GW, Zn, O and H, at 450 eV, in a periodic amorphous cell of about 72 metal atoms, made self-consistent at the one k-point (¼, ¼, ¼). Each run begins with a rough one in PBEsol, which in a charged cell gives a BRMIX warning, as it starts from neutral atoms. Every run is a single point at a structure that r²SCAN relaxed in our DFT code, in a cell that a learned potential had quenched. A defect's structure is a minimum from a search about one site. It needn't be the lowest there, nor its charge the stable one. The cell has one defect for about 100 O, and a uniform background cancels any charge. Its O are matched to the perfect film's by the least movement, which also names any vacant site, and a distance from the defect is from the nearest of that site and its H. r²SCAN and LAK are meta-GGAs, and HSE06 is a screened hybrid. A quadrupole coupling, as NMR sees it, is C_Q = eQV_zz/h, where V_zz is the largest principal value in size of the electric field gradient at the nucleus, with the atoms at rest and no spin. η is that tensor's asymmetry, from 0 to 1, and near 1 the sign of C_Q means little. Q is 2.85783 for ²H, −25.58 for ¹⁷O, 772 for ¹¹⁵In, 107 for ⁷¹Ga and 122 for ⁶⁷Zn, in mb (Pyykkö, Mol. Phys. 116, 1328, 2018), the last good to 8%. The cores are frozen, so their polarisation is left out. The atoms described are any H, any hydroxyl's O, the nearest metal to any H on metal and, where electrons are trapped, the nearby metal or pair of metals whose spheres gain most s electrons in r²SCAN. Beside an H, those must also match the metals that hold the electrons in our DFT code. If that leaves no O or no metal, the most changed one is added, which is that within 4 Å whose 1s level the defect moves most, up or down. In, Ga and Zn count as bonded to O within 2.65, 2.35 and 2.5 Å, and to H within 2.45, 2.2 and 2.25, and H to O within 1.3.", "film's_making": "The film is modelled by 8 cubic, periodic and stoichiometric cells of 174 atoms, with no surface and no hydrogen of their own. A learned potential cooled each from a melt, at 10 K/ps from 1,900 to 700 K, at no pressure. r²SCAN relaxed the cells to zero pressure, though a cube keeps a shear stress of about 1 GPa, and aged them: it put a vacancy (neutral, and +2) or a proton at each O, or a hydride beside each metal atom, relaxed, undid that and relaxed again, and kept any form that was over 0.04 eV lower with no O–O or metal–metal bond. A wider search can still find lower ones. A sputtered or ALD film isn't made so, and its structure may differ.", "known_errors": "Against PySCF's r²SCAN with all electrons in 11 small molecules, the gradients at In, Ga and Zn were on average 10 to 12% too small with the usual potentials, and 2 to 4% with semicore ones, which free the next s and p shells. With either they were about 4% too small at O, and 3% too large at H. In four cells of amorphous InGaZnO₄, semicore potentials raised In's by 10%, Ga's by 9% and Zn's by 4%. No value here is corrected for that. In five defects' cells with the usual potentials, a cutoff of 600 eV or four k-points moved an element's in r²SCAN by under 1% on average. No larger cell was tried, and no second code has repeated a film.", "lab_check": "Against seven measured couplings of Zn, Ga and O in crystalline oxides and hydroxides, r²SCAN's median miss was 20%, which misses our bar of 15%, LAK's 20% and HSE06's 18%. r²SCAN's were 20 to 26% too small at three Ga, 43% at the one Zn, and up to 17% too large at three O. With semicore potentials, which we tried afterwards, its median miss was 18%. We found none at In or H, or in a film.", "series": "Quadrupole couplings: added H atoms in amorphous Ga–Zn oxide (Ga:Zn = 5:1)", "cell": {"name": "cell 3, site 162", "atoms_with_no_defect": "Ga60 Zn12 O102", "side_Å": 12.83, "film's_density_g/cm³": 5.2}, "charge": "−1", "hydrogen_is": "a hydroxyl", "atoms_within_4_Å_of_the_defect_or_described_below,_by_their_numbers_in_this_cell,_xyz_in_Å": "H 174: 0.00 0.00 0.00; O 94: -0.02 -0.83 -0.54; O 166: 0.06 1.73 0.19; Ga 23: -1.09 -0.30 -2.00; Ga 22: 1.43 1.63 1.38; O 122: -2.51 -0.79 0.48; Ga 35: -1.38 -2.33 -0.09; O 105: 2.69 0.29 0.73; O 162: -0.73 1.59 -2.49; Zn 71: -1.86 -0.67 2.32; O 95: 0.91 0.72 2.92; Ga 16: 0.04 2.87 -1.36; Ga 5: 3.06 0.00 -1.06; O 159: -1.70 -2.16 -1.94; O 104: 2.38 1.29 -2.19; O 96: -0.04 -0.66 -3.45; Zn 68: -1.70 2.76 1.36; O 152: 0.10 -3.57 0.01; Ga 59: -0.14 -2.38 2.69; O 148: -2.92 0.26 -2.19; O 135: -1.97 1.26 2.84; O 113: -3.04 2.08 0.06; Ga 52: -3.65 0.42 -0.47; Zn 70: 1.58 -3.12 -1.20; O 84: 2.85 -1.67 -1.74; O 114: 1.85 -2.20 2.56", "about_this_form": ["Its H is bonded as at charge +1, and metals nearby trap the two further electrons. Except in Ga-rich films with no In, such forms nearly always lie over their site's form at +1 in HSE06, even with the Fermi level at the conduction edge.", "The film doesn't go back once this defect is undone, so its changes include a lasting rearrangement."], "nuclei": [{"nucleus": "²H of atom 174", "is": "a hydroxyl's H", "neighbours_(and_how_many_O_each_metal_has)": "nearest O at 0.989 and 1.75 Å; its O has Ga at 1.88 Å (5 O), Ga at 2.07 Å (5 O)", "C_Q_MHz": {"r²SCAN": 0.226, "LAK": 0.225, "HSE06": 0.227}, "η": {"r²SCAN": 0.03, "LAK": 0.03, "HSE06": 0.03}}, {"nucleus": "¹⁷O of atom 94", "is": "a hydroxyl's O", "neighbours_(and_how_many_O_each_metal_has)": "Ga at 1.88 Å (5 O), Ga at 2.07 Å (5 O); H at 0.989 Å", "from_the_defect_Å": 0.99, "in_the_perfect_film": "Ga at 1.80 Å (4 O), Ga at 1.86 Å (4 O), Zn at 1.99 Å (4 O)", "moved_from_there_Å": 2.3, "in_the_perfect_film_in_r²SCAN": {"C_Q_MHz": 4.97, "η": 0.61}, "C_Q_MHz": {"r²SCAN": -4.66, "LAK": -4.84, "HSE06": -4.72}, "η": {"r²SCAN": 0.97, "LAK": 0.87, "HSE06": 0.99}}, {"nucleus": "⁷¹Ga of atom 59", "is": "a metal with a share of the trapped electrons", "neighbours": "O at 1.89, 1.93 and 2.00 Å; nearest metal Zn at 2.45 Å", "from_the_defect_Å": 3.59, "in_the_perfect_film": "O at 1.80, 1.82, 1.85 and 1.90 Å; nearest metal Ga at 2.72 Å", "moved_from_there_Å": 0.29, "s_electrons_gained_in_r²SCAN": 0.13, "in_the_perfect_film_in_r²SCAN": {"C_Q_MHz": 17.7, "η": 0.61}, "C_Q_MHz": {"r²SCAN": 28.0, "LAK": -28.5, "HSE06": 28.6}, "η": {"r²SCAN": 0.95, "LAK": 1.0, "HSE06": 0.99}}, {"nucleus": "⁶⁷Zn of atom 71", "is": "a metal with a share of the trapped electrons", "neighbours": "O at 1.96, 2.00 and 2.09 Å; nearest metal Ga at 2.45 Å", "from_the_defect_Å": 3.05, "in_the_perfect_film": "O at 1.91, 1.98, 1.99 and 2.07 Å; nearest metal Ga at 2.93 Å", "moved_from_there_Å": 1.6, "s_electrons_gained_in_r²SCAN": 0.09, "in_the_perfect_film_in_r²SCAN": {"C_Q_MHz": -13.5, "η": 0.59}, "C_Q_MHz": {"r²SCAN": 19.6, "LAK": 20.3, "HSE06": 20.3}, "η": {"r²SCAN": 0.6, "LAK": 0.64, "HSE06": 0.67}}], "other_atoms_within_4_Å": {"columns": "the atom (and its neighbours), its distance from the defect in Å, C_Q in MHz in the perfect film in r²SCAN, the same here in r²SCAN, LAK and HSE06, and η here in r²SCAN", "rows": ["O 166 (Ga2Zn) 1.75 4.74 -4.35 -4.14 -4.53 0.62", "Ga 23 (5 O) 2.29 24.6 9.8 9.9 10.3 0.48", "Ga 22 (4 O) 2.57 20.2 24.0 24.2 24.8 0.29", "O 122 (Ga2Zn2, was Ga2Zn) 2.67 -3.24 -3.20 -3.02 -3.29 0.71", "Ga 35 (5 O, was 4 O) 2.71 20.3 11.7 11.8 12.1 0.37", "O 105 (Ga3) 2.81 5.70 6.02 5.64 6.19 0.18", "O 162 (Ga3) 3.04 4.65 3.99 -3.84 4.13 1.00", "O 95 (Ga3) 3.14 4.54 5.44 5.09 5.65 0.24", "Ga 16 (5 O) 3.17 22.5 23.0 23.2 23.8 0.47", "Ga 5 (4 O) 3.24 17.6 20.2 20.3 21.0 0.29", "O 159 (Ga3) 3.36 -5.04 -4.19 -3.98 -4.34 0.98", "O 104 (Ga2Zn) 3.49 5.03 4.70 4.46 4.86 0.70", "O 96 (Ga2Zn) 3.51 4.51 4.37 3.98 4.60 0.32", "Zn 68 (6 O, was 5 O) 3.52 -28.1 -32.0 -32.6 -33.3 0.11", "O 152 (Ga2Zn) 3.57 5.83 5.61 5.31 5.78 0.39", "O 148 (Ga3) 3.66 -4.73 5.25 5.02 5.36 0.67", "O 135 (Ga2Zn2) 3.68 -3.43 -3.14 -3.03 -3.23 0.60", "O 113 (Ga2Zn, was Ga3Zn) 3.68 3.36 5.13 4.89 5.27 0.52", "Ga 52 (4 O, was 5 O) 3.70 15.8 -19.7 -19.8 -20.2 0.79", "Zn 70 (4 O) 3.70 -17.5 -19.7 -20.0 -20.5 0.51", "O 84 (Ga2Zn) 3.73 6.29 6.06 5.67 6.24 0.33", "O 114 (Ga3) 3.85 5.22 5.29 4.97 5.42 0.58"]}, "run_times": ["r²SCAN ground state, with core levels and field gradients, in VASP, 2 runs (174 to 175 atoms): 584 to 633 s each on 16 vCPUs (AMD EPYC, Intel Xeon).", "LAK ground state, with core levels and field gradients, in VASP (175 atoms): 667 s on 16 vCPUs (AMD EPYC).", "HSE06 ground state, with core levels and field gradients, in VASP (175 atoms): 5,170 s on 16 vCPUs (AMD EPYC)."]}